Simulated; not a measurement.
{"material": "YGa₆ on Ge(001)", "family": "metallic compounds on silicon and germanium", "design": {"semiconductor": "Ge", "face": "(001)", "contact": "YGa6"}, "name": "YGa₆ on Ge(001)", "semiconductor": "Ge", "semiconductor_face": "(001)", "contact": "YGa6", "contact_structure": "relaxed from COD 1523759", "contact_space_group": "P4/nbm", "spin": "none, so any magnetic order is left out", "terminating_element": null, "segregated_element": null, "method": "Periodic cells of alternating semiconductor and contact, each with two interfaces and its own orientation of the contact, which takes the strain. The learned potential PET-MAD chose each cell's endings and arrangement. Our DFT code then relaxed all but the semiconductor's middle in r²SCAN (PAW, 480 eV). A barrier joins r²SCAN's Fermi level to the bulk's HSE06 band edges through the electrostatic potential in that middle, with spin–orbit coupling in the valence edge. It and the interface energy are means of the cell's two interfaces. The interface energy is against the bulk semiconductor and the strained contact, whose strain energy is the learned potential's, at the chemical potentials given, and against the pure element for any added atoms. A relaxation has settled once its forces are under 0.12 eV/Å and the next step promises under 0.03 eV, or once they are under 0.35 eV/Å and two steps have gained under 0.03 eV.", "check_against_measurements": {"summary": "This method failed its comparison with measurements on such contacts. Against published barriers of 12 compound contacts on Si and Ge, half of them sputtered nitrides and most with one reading, it was 0.30 eV off (root mean square). The difference between two contacts was 0.36 eV off, which is worse than the 0.26 eV of predicting none, and had the right sign in only 7 of 18 pairs that differ by 0.2 eV or more. Three of the nitrides, including the worst miss, had an amorphous layer at the interface, which the calculation lacks, but it fails without them too. SiGe and interface energies are unchecked. So these values are this method's, and aren't known to be a real contact's.", "properties": {}}, "known_limit": "In the comparison with measurements, six of the seven contacts on Ge whose electron barriers were calculated under 0.35 eV measure 0.49 to 0.60 eV. So a low calculated electron barrier on Ge, or a high one for holes, is probably not a real contact's.", "notes": ["every interface is clean and at 0 K; the search lets the outer 3 to 4 Å of each crystal mix, which for a reactive metal can take up most or all of the contact, as that may be only 11 Å thick", "the search is short and can miss the lowest arrangement, and the barriers have no image lowering or band bending", "the k-mesh is shifted to leave out the zone's centre, so states at a band's very edge aren't sampled; a negative barrier means that the Fermi level lies in the band, and its size is rough", "VASP supplied the band edges' small steps from the k-mesh to the true extrema, and the spin–orbit shift"], "caution": "Some of these results are doubtful; see the notes after them.", "electron_barrier_eV": 0.35, "hole_barrier_eV": 0.3, "hse06_band_gap_eV": 0.65, "interface_energy_J_per_m2": 0.28, "values_are": "means over the cells", "cells_without_a_result": 0, "barrier_standard_error_eV": 0.08, "barrier_standard_error_is": "from these cells' scatter", "chemical_potentials_against_the_elements_eV": {"Ge": 0.0, "Y": -1.23, "Ga": -0.2}, "cells": [{"contact_face": "(001)", "contact_strains_percent": [-4.3, -4.3], "area_angstrom2": 64.4, "formula": "Ga53Ge63Y12", "electron_barrier_eV": 0.35, "hole_barrier_eV": 0.3, "interface_energy_J_per_m2": 0.11, "rough_electron_barriers_at_the_semiconductors_upper_and_lower_faces_from_the_field_in_its_middle_eV": [0.19, 0.51], "k_mesh": [4, 4, 1], "largest_force_eV_per_angstrom": 0.058, "relaxation_settled": true, "thickest_mixed_layer_angstrom": 2.9, "contact_atoms": 65, "contact_atoms_over_3.6_angstrom_from_the_semiconductors": 47, "structure_from_the_learned_potential": {"lattice_angstrom": [[8.027, 0.0, 0.0], [0.0, 8.027, 0.0], [0.021, -3.749, 40.817]], "species": ["Ga", "Ga", "Ga", "Ga", "Y", "Y", "Y", "Y", "Ge", "Ge", "Ga", "Ga", "Ge", "Ge", "Ge", "Ga", "Ge", "Ge", "Ga", "Ge", "Ge", "Ge", "Ge", "Ge", "Ge", "Ge", "Ge", "Ge", "Ge", "Ge", "Ge", "Ge", "Ge", "Ge", "Ge", "Ge", "Ge", "Ge", "Ge", "Ge", "Ge", "Ge", "Ge", "Ge", "Ge", "Ge", "Ge", "Ge", "Ge", "Ge", "Ge", "Ge", "Ge", "Ge", "Ge", "Ge", "Ge", "Ge", "Ge", "Ge", "Ge", "Ge", "Ge", "Ge", "Ge", "Ge", "Ge", "Ge", "Ge", "Ge", "Ge", "Ge", "Ga", "Ge", "Ge", "Ge", "Y", "Y", "Y", "Y", "Ga", "Ga", "Ga", "Ga", "Ga", "Ga", "Ga", "Ga", "Ga", "Ga", "Ga", "Ga", "Ga", "Ga", "Ga", "Ga", "Ga", "Ga", "Ga", "Ga", "Ga", "Ga", "Ga", "Ga", "Y", "Y", "Y", "Y", "Ga", "Ga", "Ga", "Ga", "Ga", "Ga", "Ga", "Ga", "Ga", "Ga", "Ga", "Ga", "Ga", "Ga", "Ga", "Ga", "Ga", "Ga", "Ga", "Ga"], "cartesian_positions_angstrom": [[8.005, 7.99, -15.286], [8.055, 4.054, -15.285], [4.008, 3.983, -15.189], [4.048, 0.036, -15.188], [1.983, 1.993, -14.07], [6.04, 6.004, -14.052], [2.02, 6.034, -14.054], [6.063, 2.019, -14.034], [0.034, 8.033, -12.838], [0.049, 4.016, -12.838], [3.966, 4.003, -12.76], [3.986, 8.047, -12.76], [4.018, 6.024, -11.428], [4.049, 2.013, -11.366], [8.008, 6.025, -11.377], [8.024, 2.013, -11.357], [2.027, 6.03, -9.966], [2.013, 2.012, -9.963], [5.988, 6.024, -9.946], [6.046, 2.014, -9.913], [6.018, 4.037, -8.548], [6.018, 8.013, -8.552], [2.021, 4.014, -8.524], [2.021, 8.04, -8.52], [8.016, 4.011, -7.117], [8.015, 0.01, -7.117], [4.034, 4.014, -7.102], [4.036, 0.008, -7.103], [4.014, 6.025, -5.682], [4.01, 2.011, -5.677], [0.002, 6.024, -5.688], [0.006, 2.01, -5.681], [6.02, 2.007, -4.257], [6.02, 6.02, -4.257], [2.007, 2.007, -4.257], [2.007, 6.02, -4.257], [6.02, 4.013, -2.838], [6.02, 8.027, -2.838], [2.007, 4.013, -2.838], [2.007, 8.027, -2.838], [0.0, 0.0, -1.419], [0.0, 4.013, -1.419], [4.013, 0.0, -1.419], [4.013, 4.013, -1.419], [0.0, 2.007, 0.0], [0.0, 6.02, 0.0], [4.013, 2.007, 0.0], [4.013, 6.02, 0.0], [2.007, 6.02, 1.419], [2.007, 2.007, 1.419], [6.02, 6.02, 1.419], [6.02, 2.007, 1.419], [2.007, 8.027, 2.838], [2.007, 4.013, 2.838], [6.02, 8.027, 2.838], [6.02, 4.013, 2.838], [4.013, 4.013, 4.257], [4.013, 0.0, 4.257], [8.027, 4.013, 4.257], [8.027, 0.0, 4.257], [4.015, 6.018, 5.697], [4.011, 2.011, 5.697], [8.028, 6.021, 5.682], [8.025, 2.007, 5.686], [1.994, 2.027, 7.13], [6.027, 2.028, 7.13], [1.995, 6.0, 7.128], [6.034, 6.001, 7.129], [6.021, 8.038, 8.567], [1.99, 8.037, 8.564], [5.994, 4.026, 8.626], [2.013, 4.024, 8.627], [4.002, 4.707, 9.912], [8.019, 0.48, 9.985], [4.004, 0.477, 9.977], [8.016, 4.508, 9.99], [1.986, 2.337, 11.415], [6.025, 2.344, 11.416], [6.028, 6.366, 11.417], [1.982, 6.368, 11.419], [4.002, 4.288, 12.329], [8.013, 0.29, 12.424], [4.01, 0.281, 12.428], [8.023, 4.298, 12.43], [2.034, 4.172, 13.945], [3.917, 6.27, 13.938], [5.988, 4.386, 13.937], [6.015, 0.166, 13.965], [-0.086, 2.29, 13.956], [4.126, 2.309, 13.942], [2.004, 8.391, 13.956], [8.13, 6.304, 13.953], [6.02, 4.987, 16.344], [2.009, 0.99, 16.35], [3.34, 6.311, 16.343], [7.341, 2.294, 16.352], [2.011, 3.699, 16.381], [6.026, 7.698, 16.389], [4.634, 2.291, 16.37], [0.631, 6.307, 16.369], [-0.017, 4.283, 17.791], [3.997, 0.268, 17.793], [4.04, 4.31, 17.794], [0.029, 0.297, 17.793], [2.013, 6.29, 19.111], [6.026, 2.277, 19.115], [2.017, 2.291, 19.115], [6.029, 6.302, 19.113], [0.002, 4.295, 20.2], [4.017, 0.283, 20.2], [4.023, 4.293, 20.202], [0.007, 0.282, 20.201], [3.98, 6.298, 21.717], [-0.017, 2.285, 21.719], [2.021, 4.214, 21.715], [6.03, 0.204, 21.717], [6.033, 4.338, 21.722], [2.022, 8.354, 21.718], [4.114, 2.284, 21.725], [8.114, 6.298, 21.714], [6.013, 4.957, 24.1], [2.052, 0.929, 24.098], [3.387, 6.298, 24.106], [7.324, 2.279, 24.076], [2.053, 3.719, 24.126], [6.022, 7.708, 24.125], [4.576, 2.28, 24.158], [0.612, 6.291, 24.12]]}, "structure_relaxed_in_r2scan": {"lattice_angstrom": [[8.027, 0.0, 0.0], [0.0, 8.027, 0.0], [0.002, -3.776, 40.687]], "species": ["Ga", "Ga", "Ga", "Ga", "Y", "Y", "Y", "Y", "Ge", "Ge", "Ga", "Ga", "Ge", "Ge", "Ge", "Ga", "Ge", "Ge", "Ga", "Ge", "Ge", "Ge", "Ge", "Ge", "Ge", "Ge", "Ge", "Ge", "Ge", "Ge", "Ge", "Ge", "Ge", "Ge", "Ge", "Ge", "Ge", "Ge", "Ge", "Ge", "Ge", "Ge", "Ge", "Ge", "Ge", "Ge", "Ge", "Ge", "Ge", "Ge", "Ge", "Ge", "Ge", "Ge", "Ge", "Ge", "Ge", "Ge", "Ge", "Ge", "Ge", "Ge", "Ge", "Ge", "Ge", "Ge", "Ge", "Ge", "Ge", "Ge", "Ge", "Ge", "Ga", "Ge", "Ge", "Ge", "Y", "Y", "Y", "Y", "Ga", "Ga", "Ga", "Ga", "Ga", "Ga", "Ga", "Ga", "Ga", "Ga", "Ga", "Ga", "Ga", "Ga", "Ga", "Ga", "Ga", "Ga", "Ga", "Ga", "Ga", "Ga", "Ga", "Ga", "Y", "Y", "Y", "Y", "Ga", "Ga", "Ga", "Ga", "Ga", "Ga", "Ga", "Ga", "Ga", "Ga", "Ga", "Ga", "Ga", "Ga", "Ga", "Ga", "Ga", "Ga", "Ga", "Ga"], "cartesian_positions_angstrom": [[7.98, 7.971, -15.266], [8.071, 4.076, -15.263], [3.986, 3.974, -15.177], [4.064, 0.052, -15.172], [1.99, 1.983, -14.045], [6.031, 6.0, -13.987], [2.036, 6.04, -13.998], [6.085, 2.025, -14.007], [0.064, 8.037, -12.832], [0.08, 4.004, -12.828], [4.006, 3.988, -12.752], [4.035, 8.05, -12.748], [4.021, 6.017, -11.427], [4.011, 2.007, -11.354], [7.996, 6.021, -11.38], [8.01, 2.007, -11.327], [2.019, 6.019, -9.991], [1.993, 2.005, -9.958], [5.985, 6.018, -9.953], [6.017, 2.008, -9.929], [6.012, 4.028, -8.558], [6.012, 8.011, -8.561], [2.013, 4.012, -8.534], [2.014, 8.026, -8.533], [8.011, 4.009, -7.123], [8.01, 0.003, -7.124], [4.028, 4.014, -7.109], [4.029, -0.002, -7.11], [4.013, 6.02, -5.683], [4.007, 2.006, -5.684], [-0.001, 6.02, -5.693], [0.006, 2.006, -5.688], [6.02, 2.007, -4.257], [6.02, 6.02, -4.257], [2.007, 2.007, -4.257], [2.007, 6.02, -4.257], [6.02, 4.013, -2.838], [6.02, 8.027, -2.838], [2.007, 4.013, -2.838], [2.007, 8.027, -2.838], [0.0, 0.0, -1.419], [0.0, 4.013, -1.419], [4.013, 0.0, -1.419], [4.013, 4.013, -1.419], [0.0, 2.007, 0.0], [0.0, 6.02, 0.0], [4.013, 2.007, 0.0], [4.013, 6.02, 0.0], [2.007, 6.02, 1.419], [2.007, 2.007, 1.419], [6.02, 6.02, 1.419], [6.02, 2.007, 1.419], [2.007, 8.027, 2.838], [2.007, 4.013, 2.838], [6.02, 8.027, 2.838], [6.02, 4.013, 2.838], [4.013, 4.013, 4.257], [4.013, 0.0, 4.257], [8.027, 4.013, 4.257], [8.027, 0.0, 4.257], [4.014, 6.016, 5.694], [4.009, 2.009, 5.705], [8.025, 6.021, 5.684], [8.026, 2.003, 5.692], [1.994, 2.004, 7.144], [6.027, 2.011, 7.136], [1.999, 5.986, 7.119], [6.027, 5.989, 7.131], [6.015, 8.022, 8.6], [2.008, 8.007, 8.602], [5.997, 4.013, 8.64], [2.031, 4.015, 8.632], [4.003, 4.792, 9.888], [8.016, 0.665, 9.956], [4.019, 0.695, 9.96], [8.038, 4.692, 9.924], [1.994, 2.434, 11.382], [6.026, 2.492, 11.375], [6.017, 6.454, 11.38], [2.003, 6.508, 11.378], [3.957, 4.393, 12.353], [7.967, 0.387, 12.418], [4.067, 0.389, 12.428], [8.072, 4.407, 12.404], [2.032, 3.92, 14.026], [3.866, 6.326, 13.918], [6.0, 4.32, 13.915], [6.025, -0.124, 14.045], [-0.148, 2.352, 13.921], [4.203, 2.354, 13.933], [2.013, 8.314, 13.93], [8.224, 6.351, 13.936], [6.006, 5.196, 16.204], [2.004, 1.18, 16.207], [3.4, 6.298, 16.321], [7.429, 2.278, 16.323], [2.002, 4.01, 16.469], [6.019, 8.024, 16.48], [4.541, 2.277, 16.359], [0.515, 6.287, 16.366], [-0.139, 4.253, 17.764], [3.877, 0.245, 17.762], [4.153, 4.298, 17.762], [0.147, 0.286, 17.771], [1.994, 6.246, 19.056], [6.011, 2.234, 19.05], [2.036, 2.312, 19.044], [6.044, 6.322, 19.044], [-0.058, 4.255, 20.201], [3.941, 0.25, 20.199], [4.078, 4.312, 20.204], [0.063, 0.318, 20.213], [4.37, 6.267, 21.716], [0.416, 2.251, 21.761], [2.028, 4.403, 21.637], [6.042, 0.384, 21.633], [6.072, 3.855, 21.751], [2.037, 7.849, 21.766], [3.936, 2.244, 21.667], [7.903, 6.264, 21.658], [5.985, 4.976, 23.936], [2.01, 0.968, 23.935], [3.367, 6.277, 23.971], [7.262, 2.254, 23.922], [2.021, 3.747, 24.001], [5.994, 7.741, 23.998], [4.464, 2.259, 24.079], [0.505, 6.268, 24.032]]}}, {"contact_face": "(110)", "contact_strains_percent": [6.9, -4.3], "area_angstrom2": 64.4, "formula": "Ga40Ge64Y8", "electron_barrier_eV": 0.22, "hole_barrier_eV": 0.43, "interface_energy_J_per_m2": 0.2, "k_mesh": [4, 4, 1], "largest_force_eV_per_angstrom": 0.042, "relaxation_settled": true, "thickest_mixed_layer_angstrom": 0.0, "contact_atoms": 48, "contact_atoms_over_3.6_angstrom_from_the_semiconductors": 36, "structure_from_the_learned_potential": {"lattice_angstrom": [[8.027, 0.0, 0.0], [0.0, 8.027, 0.0], [-4.032, -2.017, 37.426]], "species": ["Ga", "Ga", "Ga", "Ga", "Ga", "Ga", "Ga", "Ga", "Y", "Y", "Ga", "Ga", "Ga", "Ga", "Ge", "Ge", "Ge", "Ge", "Ge", "Ge", "Ge", "Ge", "Ge", "Ge", "Ge", "Ge", "Ge", "Ge", "Ge", "Ge", "Ge", "Ge", "Ge", "Ge", "Ge", "Ge", "Ge", "Ge", "Ge", "Ge", "Ge", "Ge", "Ge", "Ge", "Ge", "Ge", "Ge", "Ge", "Ge", "Ge", "Ge", "Ge", "Ge", "Ge", "Ge", "Ge", "Ge", "Ge", "Ge", "Ge", "Ge", "Ge", "Ge", "Ge", "Ge", "Ge", "Ge", "Ge", "Ge", "Ge", "Ge", "Ge", "Ge", "Ge", "Ge", "Ge", "Ge", "Ge", "Ga", "Ga", "Ga", "Ga", "Y", "Y", "Ga", "Ga", "Ga", "Ga", "Ga", "Ga", "Ga", "Ga", "Ga", "Ga", "Y", "Ga", "Ga", "Y", "Ga", "Ga", "Ga", "Ga", "Ga", "Ga", "Ga", "Ga", "Ga", "Ga", "Y", "Ga", "Ga", "Y"], "cartesian_positions_angstrom": [[7.262, 2.007, -15.609], [4.798, 6.016, -15.604], [4.778, 2.001, -15.355], [7.28, 6.019, -15.334], [3.286, 7.991, -15.151], [0.746, 3.982, -15.155], [0.743, 0.03, -15.15], [3.29, 4.038, -15.151], [2.053, 2.002, -13.322], [1.985, 6.015, -13.321], [7.361, 8.04, -12.878], [7.358, 4.021, -12.882], [4.714, 0.006, -12.887], [4.712, 4.024, -12.884], [4.156, 6.03, -11.428], [7.909, 2.022, -11.424], [4.168, 2.017, -11.412], [7.897, 6.034, -11.408], [2.019, 2.011, -10.062], [2.016, 6.024, -10.062], [6.04, 2.014, -9.867], [6.02, 6.027, -9.868], [2.013, 8.032, -8.604], [2.014, 4.019, -8.604], [6.026, 4.021, -8.463], [6.026, 8.033, -8.463], [0.038, 4.018, -7.11], [0.038, 8.03, -7.11], [3.986, 4.015, -7.11], [3.986, 0.006, -7.11], [4.002, 6.023, -5.684], [4.002, 2.01, -5.681], [0.014, 6.023, -5.682], [0.014, 2.01, -5.683], [6.02, 2.007, -4.257], [6.02, 6.02, -4.257], [2.007, 2.007, -4.257], [2.007, 6.02, -4.257], [6.02, 4.013, -2.838], [6.02, 8.027, -2.838], [2.007, 4.013, -2.838], [2.007, 8.027, -2.838], [0.0, 0.0, -1.419], [0.0, 4.013, -1.419], [4.013, 0.0, -1.419], [4.013, 4.013, -1.419], [0.0, 2.007, 0.0], [0.0, 6.02, 0.0], [4.013, 2.007, 0.0], [4.013, 6.02, 0.0], [2.007, 6.02, 1.419], [2.007, 2.007, 1.419], [6.02, 6.02, 1.419], [6.02, 2.007, 1.419], [2.007, 8.027, 2.838], [2.007, 4.013, 2.838], [6.02, 8.027, 2.838], [6.02, 4.013, 2.838], [4.013, 4.013, 4.257], [4.013, 0.0, 4.257], [8.027, 4.013, 4.257], [8.027, 0.0, 4.257], [4.039, 6.021, 5.684], [4.039, 2.005, 5.684], [7.993, 6.018, 5.685], [7.993, 2.007, 5.684], [2.002, 6.018, 7.038], [2.002, 2.004, 7.038], [6.014, 1.999, 7.175], [6.014, 6.013, 7.175], [1.988, 8.023, 8.443], [2.01, 4.01, 8.442], [6.013, 4.004, 8.634], [6.009, 8.018, 8.635], [0.135, 4.008, 9.981], [3.862, 8.015, 9.981], [0.121, 8.022, 9.999], [3.876, 4.002, 9.997], [0.68, 6.017, 11.45], [0.681, 1.999, 11.451], [3.324, 6.004, 11.453], [3.325, 1.998, 11.452], [5.973, 8.015, 11.897], [6.048, 4.001, 11.895], [7.286, 6.038, 13.721], [3.254, 8.018, 13.914], [7.284, 1.965, 13.723], [4.743, 5.978, 13.72], [4.74, 2.033, 13.72], [0.752, 4.0, 13.915], [0.77, 8.014, 14.172], [3.232, 4.004, 14.191], [0.717, 5.838, 15.924], [0.717, 2.156, 15.924], [6.018, 8.012, 15.904], [3.288, 6.185, 15.926], [3.288, 1.816, 15.929], [6.018, 4.0, 15.908], [0.783, 8.01, 17.674], [3.223, 4.001, 17.677], [4.784, 6.016, 17.994], [7.236, 1.988, 17.998], [4.785, 1.99, 17.998], [7.236, 6.009, 18.001], [0.773, 3.998, 18.291], [3.211, 8.015, 18.363], [0.715, 1.832, 20.069], [0.713, 6.164, 20.072], [6.007, 3.998, 20.093], [3.283, 2.175, 20.072], [3.283, 5.831, 20.073], [6.016, 8.011, 20.095]]}, "structure_relaxed_in_r2scan": {"lattice_angstrom": [[8.027, 0.0, 0.0], [0.0, 8.027, 0.0], [-4.035, -2.021, 37.432]], "species": ["Ga", "Ga", "Ga", "Ga", "Ga", "Ga", "Ga", "Ga", "Y", "Y", "Ga", "Ga", "Ga", "Ga", "Ge", "Ge", "Ge", "Ge", "Ge", "Ge", "Ge", "Ge", "Ge", "Ge", "Ge", "Ge", "Ge", "Ge", "Ge", "Ge", "Ge", "Ge", "Ge", "Ge", "Ge", "Ge", "Ge", "Ge", "Ge", "Ge", "Ge", "Ge", "Ge", "Ge", "Ge", "Ge", "Ge", "Ge", "Ge", "Ge", "Ge", "Ge", "Ge", "Ge", "Ge", "Ge", "Ge", "Ge", "Ge", "Ge", "Ge", "Ge", "Ge", "Ge", "Ge", "Ge", "Ge", "Ge", "Ge", "Ge", "Ge", "Ge", "Ge", "Ge", "Ge", "Ge", "Ge", "Ge", "Ga", "Ga", "Ga", "Ga", "Y", "Y", "Ga", "Ga", "Ga", "Ga", "Ga", "Ga", "Ga", "Ga", "Ga", "Ga", "Y", "Ga", "Ga", "Y", "Ga", "Ga", "Ga", "Ga", "Ga", "Ga", "Ga", "Ga", "Ga", "Ga", "Y", "Ga", "Ga", "Y"], "cartesian_positions_angstrom": [[7.27, 2.009, -15.659], [4.781, 6.021, -15.646], [4.771, 2.007, -15.424], [7.279, 6.022, -15.384], [3.291, 7.996, -15.128], [0.735, 3.981, -15.129], [0.732, 0.036, -15.128], [3.294, 4.045, -15.127], [2.042, 2.009, -13.318], [1.985, 6.022, -13.32], [7.329, 8.029, -12.876], [7.329, 4.026, -12.877], [4.722, 0.01, -12.88], [4.722, 4.014, -12.879], [4.143, 6.026, -11.438], [7.907, 2.014, -11.437], [4.153, 2.012, -11.418], [7.897, 6.027, -11.416], [2.013, 2.011, -10.056], [2.011, 6.025, -10.055], [6.036, 2.011, -9.875], [6.012, 6.025, -9.874], [2.01, 8.031, -8.608], [2.01, 4.017, -8.608], [6.024, 4.018, -8.47], [6.024, 8.031, -8.47], [0.037, 4.017, -7.113], [0.037, 8.028, -7.113], [3.982, 4.016, -7.114], [3.982, 0.004, -7.114], [4.004, 6.023, -5.686], [4.003, 2.009, -5.685], [0.012, 6.022, -5.684], [0.011, 2.009, -5.686], [6.02, 2.007, -4.257], [6.02, 6.02, -4.257], [2.007, 2.007, -4.257], [2.007, 6.02, -4.257], [6.02, 4.013, -2.838], [6.02, 8.027, -2.838], [2.007, 4.013, -2.838], [2.007, 8.027, -2.838], [0.0, 0.0, -1.419], [0.0, 4.013, -1.419], [4.013, 0.0, -1.419], [4.013, 4.013, -1.419], [0.0, 2.007, 0.0], [0.0, 6.02, 0.0], [4.013, 2.007, 0.0], [4.013, 6.02, 0.0], [2.007, 6.02, 1.419], [2.007, 2.007, 1.419], [6.02, 6.02, 1.419], [6.02, 2.007, 1.419], [2.007, 8.027, 2.838], [2.007, 4.013, 2.838], [6.02, 8.027, 2.838], [6.02, 4.013, 2.838], [4.013, 4.013, 4.257], [4.013, 0.0, 4.257], [8.027, 4.013, 4.257], [8.027, 0.0, 4.257], [4.04, 6.02, 5.685], [4.04, 2.006, 5.685], [7.995, 6.019, 5.685], [7.994, 2.007, 5.685], [2.004, 6.017, 7.047], [2.004, 2.003, 7.047], [6.017, 2.003, 7.175], [6.018, 6.017, 7.175], [1.992, 8.023, 8.45], [2.016, 4.01, 8.449], [6.019, 4.01, 8.624], [6.016, 8.023, 8.625], [0.132, 4.008, 9.989], [3.878, 8.021, 9.99], [0.121, 8.021, 10.01], [3.888, 4.007, 10.008], [0.703, 6.008, 11.449], [0.703, 2.006, 11.45], [3.31, 6.017, 11.448], [3.311, 1.995, 11.448], [5.99, 8.016, 11.893], [6.045, 4.002, 11.888], [7.298, 6.037, 13.7], [3.263, 8.014, 13.978], [7.296, 1.963, 13.7], [4.738, 5.972, 13.697], [4.736, 2.032, 13.698], [0.753, 3.999, 13.972], [0.761, 8.013, 14.206], [3.249, 4.002, 14.243], [0.722, 5.868, 15.913], [0.722, 2.128, 15.912], [5.967, 8.014, 15.908], [3.284, 6.16, 15.915], [3.285, 1.842, 15.916], [6.064, 4.0, 15.913], [0.782, 8.012, 17.671], [3.23, 4.001, 17.691], [4.777, 6.017, 18.0], [7.241, 1.985, 17.999], [4.776, 1.986, 18.002], [7.242, 6.012, 18.0], [0.768, 3.998, 18.268], [3.21, 8.014, 18.37], [0.71, 1.864, 20.085], [0.711, 6.133, 20.087], [5.962, 4.001, 20.087], [3.272, 2.157, 20.089], [3.274, 5.847, 20.088], [6.061, 8.013, 20.093]]}}, {"contact_face": "(001)", "contact_strains_percent": [7.0, 7.0], "area_angstrom2": 80.5, "formula": "Ga46Ge85Y14", "electron_barrier_eV": 0.28, "hole_barrier_eV": 0.38, "interface_energy_J_per_m2": 0.46, "k_mesh": [4, 4, 1], "largest_force_eV_per_angstrom": 0.106, "relaxation_settled": true, "thickest_mixed_layer_angstrom": 0.0, "contact_atoms": 60, "contact_atoms_over_3.6_angstrom_from_the_semiconductors": 43, "structure_from_the_learned_potential": {"lattice_angstrom": [[4.013, 8.027, 0.0], [-8.027, 4.013, 0.0], [1.169, -3.212, 39.475]], "species": ["Ga", "Ga", "Ga", "Ga", "Y", "Ga", "Ga", "Ga", "Ga", "Ga", "Ga", "Y", "Ga", "Y", "Y", "Y", "Ge", "Ge", "Ge", "Ge", "Ge", "Ge", "Ge", "Ge", "Ge", "Ge", "Ge", "Ge", "Ge", "Ge", "Ge", "Ge", "Ge", "Ge", "Ge", "Ge", "Ge", "Ge", "Ge", "Ge", "Ge", "Ge", "Ge", "Ge", "Ge", "Ge", "Ge", "Ge", "Ge", "Ge", "Ge", "Ge", "Ge", "Ge", "Ge", "Ge", "Ge", "Ge", "Ge", "Ge", "Ge", "Ge", "Ge", "Ge", "Ge", "Ge", "Ge", "Ge", "Ge", "Ge", "Ge", "Ge", "Ge", "Ge", "Ge", "Ge", "Ge", "Ge", "Ge", "Ge", "Ge", "Ge", "Ge", "Ge", "Ge", "Ge", "Ge", "Ge", "Ge", "Ge", "Ge", "Ge", "Ge", "Ge", "Ge", "Ge", "Ge", "Ge", "Ge", "Ge", "Ge", "Y", "Y", "Y", "Y", "Ga", "Ga", "Ga", "Ga", "Ga", "Y", "Ga", "Ga", "Ga", "Ga", "Ga", "Ga", "Ga", "Ga", "Ga", "Ga", "Ga", "Ga", "Ga", "Ga", "Ga", "Ga", "Ga", "Ga", "Y", "Y", "Y", "Y", "Ga", "Ga", "Ga", "Ga", "Ga", "Ga", "Ga", "Ga", "Ga", "Ga", "Ga", "Ga"], "cartesian_positions_angstrom": [[-5.666, 3.058, -15.196], [-3.272, 8.052, -15.524], [0.31, 4.041, -15.103], [1.874, 6.045, -15.075], [-2.822, 5.053, -15.185], [-0.504, 1.006, -14.858], [-0.281, 7.493, -15.113], [-6.008, 5.813, -14.972], [-3.319, 1.982, -14.593], [-3.851, 10.22, -14.021], [-0.788, 4.093, -12.837], [-5.866, 7.977, -12.771], [-3.185, 3.763, -12.569], [1.958, 7.985, -12.624], [-1.913, 8.122, -12.732], [-6.104, 4.092, -12.479], [-3.89, 6.064, -11.73], [-0.073, 2.012, -11.58], [0.025, 6.088, -11.536], [-4.002, 9.965, -11.451], [-0.023, 9.863, -11.334], [-5.982, 6.078, -10.099], [-1.984, 6.041, -10.052], [1.99, 6.027, -9.976], [-1.97, 1.975, -9.938], [-2.039, 10.037, -9.892], [-6.007, 8.018, -8.569], [-2.004, 4.04, -8.59], [-6.013, 4.095, -8.574], [-2.018, 7.991, -8.517], [2.035, 8.017, -8.493], [-0.006, 4.016, -7.141], [-4.0, 4.03, -7.139], [-4.021, 8.02, -7.101], [0.002, 8.022, -7.1], [0.028, 0.009, -7.096], [-0.001, 10.045, -5.693], [-4.015, 6.016, -5.681], [-4.007, 10.034, -5.679], [-0.0, 2.02, -5.685], [0.0, 6.013, -5.685], [2.007, 6.02, -4.257], [-2.007, 2.007, -4.257], [-2.007, 6.02, -4.257], [-2.007, 10.033, -4.257], [-6.02, 6.02, -4.257], [2.007, 8.027, -2.838], [-2.007, 4.013, -2.838], [-2.007, 8.027, -2.838], [-6.02, 4.013, -2.838], [-6.02, 8.027, -2.838], [-4.013, 8.027, -1.419], [0.0, 0.0, -1.419], [0.0, 4.013, -1.419], [0.0, 8.027, -1.419], [-4.013, 4.013, -1.419], [-4.013, 10.033, 0.0], [0.0, 2.007, 0.0], [0.0, 6.02, 0.0], [0.0, 10.033, 0.0], [-4.013, 6.02, 0.0], [-2.007, 6.02, 1.419], [-2.007, 10.033, 1.419], [-6.02, 6.02, 1.419], [2.007, 6.02, 1.419], [-2.007, 2.007, 1.419], [-2.007, 8.027, 2.838], [-6.02, 4.013, 2.838], [-6.02, 8.027, 2.838], [2.007, 8.027, 2.838], [-2.007, 4.013, 2.838], [0.0, 4.013, 4.257], [0.0, 8.027, 4.257], [-4.013, 4.013, 4.257], [-4.013, 8.027, 4.257], [0.0, 0.0, 4.257], [-0.007, 6.018, 5.688], [-0.014, 10.033, 5.68], [-4.027, 6.015, 5.686], [-4.022, 10.036, 5.682], [0.018, 2.006, 5.691], [-2.009, 1.991, 7.084], [2.001, 6.014, 7.117], [-2.024, 6.019, 7.105], [-2.023, 10.04, 7.111], [-6.01, 5.992, 7.151], [-2.023, 3.993, 8.513], [-6.0, 8.021, 8.562], [2.007, 8.031, 8.524], [-2.026, 8.032, 8.523], [-6.055, 3.982, 8.608], [-0.025, 3.942, 9.946], [-3.994, 3.941, 10.006], [-0.005, 8.086, 9.932], [-4.004, 8.106, 10.021], [3.935, 8.004, 10.042], [-0.202, 6.049, 11.266], [-4.08, 5.993, 11.485], [-0.069, 1.976, 11.568], [-0.062, 9.939, 11.598], [-4.242, 10.088, 11.664], [-6.05, 3.92, 12.508], [-2.009, 4.183, 12.631], [-6.098, 7.895, 12.512], [-2.184, 8.047, 12.646], [-2.043, 0.971, 12.864], [0.544, 6.258, 13.608], [-4.287, 5.848, 14.33], [-7.129, 5.641, 14.663], [-3.997, 3.316, 14.769], [3.127, 7.171, 15.039], [-0.04, 8.272, 15.001], [-2.043, 9.918, 14.96], [-1.754, 6.016, 15.125], [-4.282, 8.318, 14.918], [-1.777, 2.144, 15.191], [0.24, 4.069, 14.982], [-0.691, 4.323, 17.266], [-2.641, 10.324, 17.299], [1.238, 8.374, 17.247], [-4.952, 6.32, 16.877], [-1.258, 7.162, 17.31], [0.588, 1.012, 17.193], [2.778, 4.96, 17.208], [-3.192, 3.273, 17.254], [-1.321, 2.052, 18.67], [-3.266, 8.033, 18.545], [0.841, 5.989, 18.473], [-5.19, 4.188, 18.447], [-2.276, 5.163, 19.751], [3.555, 7.153, 19.52], [1.71, 3.031, 19.52], [-0.488, 9.364, 19.632], [-1.516, 2.239, 21.139], [-3.283, 8.208, 20.962], [0.845, 6.615, 20.835], [-5.3, 4.377, 20.87], [-1.277, 6.925, 22.152], [0.551, 1.024, 22.064], [2.503, 4.565, 22.236], [-3.627, 3.064, 22.315], [2.73, 7.214, 22.513], [-3.915, 6.033, 22.298], [-0.059, 4.293, 21.883], [-2.49, 10.328, 22.187]]}, "structure_relaxed_in_r2scan": {"lattice_angstrom": [[4.013, 8.027, 0.0], [-8.027, 4.013, 0.0], [1.073, -3.247, 39.475]], "species": ["Ga", "Ga", "Ga", "Ga", "Y", "Ga", "Ga", "Ga", "Ga", "Ga", "Ga", "Y", "Ga", "Y", "Y", "Y", "Ge", "Ge", "Ge", "Ge", "Ge", "Ge", "Ge", "Ge", "Ge", "Ge", "Ge", "Ge", "Ge", "Ge", "Ge", "Ge", "Ge", "Ge", "Ge", "Ge", "Ge", "Ge", "Ge", "Ge", "Ge", "Ge", "Ge", "Ge", "Ge", "Ge", "Ge", "Ge", "Ge", "Ge", "Ge", "Ge", "Ge", "Ge", "Ge", "Ge", "Ge", "Ge", "Ge", "Ge", "Ge", "Ge", "Ge", "Ge", "Ge", "Ge", "Ge", "Ge", "Ge", "Ge", "Ge", "Ge", "Ge", "Ge", "Ge", "Ge", "Ge", "Ge", "Ge", "Ge", "Ge", "Ge", "Ge", "Ge", "Ge", "Ge", "Ge", "Ge", "Ge", "Ge", "Ge", "Ge", "Ge", "Ge", "Ge", "Ge", "Ge", "Ge", "Ge", "Ge", "Ge", "Y", "Y", "Y", "Y", "Ga", "Ga", "Ga", "Ga", "Ga", "Y", "Ga", "Ga", "Ga", "Ga", "Ga", "Ga", "Ga", "Ga", "Ga", "Ga", "Ga", "Ga", "Ga", "Ga", "Ga", "Ga", "Ga", "Ga", "Y", "Y", "Y", "Y", "Ga", "Ga", "Ga", "Ga", "Ga", "Ga", "Ga", "Ga", "Ga", "Ga", "Ga", "Ga"], "cartesian_positions_angstrom": [[-5.778, 3.177, -15.23], [-3.136, 8.113, -15.571], [0.335, 4.119, -15.066], [1.985, 6.051, -15.056], [-2.673, 5.035, -15.203], [-1.052, 0.836, -15.141], [-0.322, 7.374, -14.985], [-6.163, 5.822, -14.997], [-3.555, 2.045, -14.512], [-3.794, 10.152, -13.967], [-0.751, 4.092, -12.778], [-5.84, 7.969, -12.763], [-3.161, 3.812, -12.568], [1.97, 7.999, -12.543], [-1.902, 8.081, -12.598], [-6.085, 4.077, -12.465], [-3.914, 6.062, -11.625], [-0.063, 1.996, -11.541], [0.039, 6.084, -11.502], [-3.994, 10.006, -11.413], [0.013, 9.892, -11.325], [-6.013, 6.076, -10.043], [-1.973, 6.021, -10.006], [1.988, 6.027, -9.94], [-1.961, 1.997, -9.901], [-2.006, 10.042, -9.883], [-6.0, 8.035, -8.533], [-2.0, 4.034, -8.542], [-6.013, 4.072, -8.541], [-2.006, 7.996, -8.509], [2.031, 8.03, -8.482], [0.004, 4.017, -7.118], [-4.002, 4.032, -7.117], [-4.007, 8.026, -7.096], [0.006, 8.026, -7.095], [0.021, 0.007, -7.09], [-0.001, 10.041, -5.687], [-4.015, 6.025, -5.673], [-4.004, 10.036, -5.676], [0.002, 2.015, -5.677], [0.001, 6.02, -5.679], [2.007, 6.02, -4.257], [-2.007, 2.007, -4.257], [-2.007, 6.02, -4.257], [-2.007, 10.033, -4.257], [-6.02, 6.02, -4.257], [2.007, 8.027, -2.838], [-2.007, 4.013, -2.838], [-2.007, 8.027, -2.838], [-6.02, 4.013, -2.838], [-6.02, 8.027, -2.838], [-4.013, 8.027, -1.419], [0.0, 0.0, -1.419], [0.0, 4.013, -1.419], [0.0, 8.027, -1.419], [-4.013, 4.013, -1.419], [-4.013, 10.033, 0.0], [0.0, 2.007, 0.0], [0.0, 6.02, 0.0], [0.0, 10.033, 0.0], [-4.013, 6.02, 0.0], [-2.007, 6.02, 1.419], [-2.007, 10.033, 1.419], [-6.02, 6.02, 1.419], [2.007, 6.02, 1.419], [-2.007, 2.007, 1.419], [-2.007, 8.027, 2.838], [-6.02, 4.013, 2.838], [-6.02, 8.027, 2.838], [2.007, 8.027, 2.838], [-2.007, 4.013, 2.838], [0.0, 4.013, 4.257], [0.0, 8.027, 4.257], [-4.013, 4.013, 4.257], [-4.013, 8.027, 4.257], [0.0, 0.0, 4.257], [-0.01, 6.014, 5.679], [-0.019, 10.034, 5.673], [-4.04, 6.014, 5.678], [-4.022, 10.031, 5.671], [0.014, 2.003, 5.684], [-2.014, 1.986, 7.071], [1.999, 5.999, 7.102], [-2.037, 6.013, 7.082], [-2.03, 10.035, 7.1], [-6.023, 5.991, 7.15], [-2.025, 3.991, 8.479], [-6.003, 8.016, 8.555], [2.0, 8.015, 8.49], [-2.028, 8.017, 8.487], [-6.082, 3.974, 8.586], [-0.046, 3.931, 9.941], [-4.004, 3.904, 9.96], [-0.014, 8.041, 9.885], [-3.998, 8.088, 10.006], [3.906, 7.959, 10.027], [-0.239, 6.042, 11.284], [-4.068, 5.96, 11.414], [-0.1, 1.938, 11.543], [-0.121, 9.903, 11.51], [-4.237, 10.061, 11.644], [-6.032, 3.944, 12.462], [-2.006, 4.153, 12.577], [-6.121, 7.825, 12.489], [-2.202, 8.019, 12.605], [-2.139, 0.963, 12.82], [0.658, 6.309, 13.599], [-4.232, 5.87, 14.325], [-6.98, 5.638, 14.723], [-3.995, 3.283, 14.75], [3.171, 7.228, 15.071], [-0.185, 8.272, 15.055], [-2.099, 9.976, 14.872], [-1.693, 6.017, 15.118], [-4.291, 8.355, 14.878], [-1.747, 2.106, 15.134], [0.139, 4.027, 14.891], [-0.65, 4.361, 17.203], [-2.54, 10.33, 17.262], [1.329, 8.517, 17.214], [-4.966, 6.345, 16.884], [-1.176, 7.258, 17.292], [0.669, 1.017, 17.207], [2.842, 4.947, 17.2], [-3.164, 3.27, 17.236], [-1.177, 2.164, 18.665], [-3.164, 8.059, 18.53], [0.934, 6.073, 18.392], [-5.124, 4.206, 18.462], [-2.256, 5.245, 19.662], [3.692, 7.215, 19.477], [1.86, 3.108, 19.631], [-0.355, 9.419, 19.698], [-1.462, 2.322, 21.126], [-3.167, 8.242, 20.946], [0.877, 6.463, 20.794], [-5.308, 4.376, 20.878], [-1.263, 6.879, 22.131], [0.475, 0.871, 22.085], [2.603, 4.588, 22.291], [-3.589, 3.191, 22.42], [2.541, 7.251, 22.513], [-3.977, 6.088, 22.235], [-0.048, 4.29, 22.014], [-2.471, 10.372, 22.218]]}}, {"contact_face": "(111)", "contact_strains_percent": [-4.3, -6.7], "area_angstrom2": 64.4, "formula": "Ga48Ge64Y8", "electron_barrier_eV": 0.57, "hole_barrier_eV": 0.08, "interface_energy_J_per_m2": 0.36, "rough_electron_barriers_at_the_semiconductors_upper_and_lower_faces_from_the_field_in_its_middle_eV": [0.51, 0.63], "k_mesh": [4, 4, 1], "largest_force_eV_per_angstrom": 0.063, "relaxation_settled": true, "thickest_mixed_layer_angstrom": 2.5, "contact_atoms": 56, "contact_atoms_over_3.6_angstrom_from_the_semiconductors": 38, "structure_from_the_learned_potential": {"lattice_angstrom": [[-8.027, 0.0, 0.0], [-4.013, -8.027, 0.0], [0.041, 0.016, 38.827]], "species": ["Ga", "Ga", "Ga", "Ga", "Ga", "Ga", "Y", "Ga", "Y", "Ge", "Ga", "Ga", "Ga", "Ga", "Ga", "Ge", "Ge", "Ge", "Ge", "Ge", "Ge", "Ge", "Ge", "Ge", "Ge", "Ge", "Ge", "Ge", "Ge", "Ge", "Ge", "Ge", "Ge", "Ge", "Ge", "Ge", "Ge", "Ge", "Ge", "Ge", "Ge", "Ge", "Ge", "Ge", "Ge", "Ge", "Ge", "Ge", "Ge", "Ge", "Ge", "Ge", "Ge", "Ge", "Ge", "Ge", "Ge", "Ge", "Ge", "Ge", "Ge", "Ge", "Ge", "Ge", "Ge", "Ge", "Ge", "Ge", "Ge", "Ge", "Ge", "Ge", "Ge", "Ge", "Ge", "Ge", "Ge", "Ge", "Ga", "Ga", "Ga", "Ga", "Ga", "Y", "Ga", "Y", "Ga", "Ga", "Ga", "Ga", "Ga", "Ga", "Ga", "Ga", "Ga", "Ga", "Ga", "Y", "Ga", "Y", "Ga", "Ga", "Ga", "Ga", "Ga", "Ga", "Ga", "Ga", "Ga", "Ga", "Ga", "Y", "Ga", "Y", "Ga", "Ga", "Ga", "Ga", "Ga", "Ga"], "cartesian_positions_angstrom": [[-3.904, -0.027, -15.518], [-0.071, -0.037, -15.519], [-4.077, -3.943, -15.532], [-7.974, -3.95, -15.511], [-2.015, -3.124, -14.284], [-6.005, -0.787, -14.215], [-10.064, -5.98, -14.363], [-6.027, -3.121, -14.095], [-5.995, -5.985, -14.179], [-2.004, -0.78, -14.003], [-3.971, -3.97, -12.787], [-8.083, -3.973, -12.754], [-7.943, -0.016, -12.732], [-4.103, -0.019, -12.701], [-3.998, -5.995, -11.466], [-8.011, -6.0, -11.404], [-4.02, -2.017, -11.347], [-8.009, -2.002, -11.351], [-5.969, -6.002, -9.999], [-10.056, -6.004, -10.005], [-2.001, -1.996, -9.934], [-6.016, -2.025, -9.918], [-6.025, -8.001, -8.542], [-6.007, 0.019, -8.548], [-1.992, -4.017, -8.536], [-6.026, -4.03, -8.517], [-4.008, -8.009, -7.124], [-4.005, -4.022, -7.111], [-8.025, -8.016, -7.109], [-8.027, -4.016, -7.094], [-4.012, -6.019, -5.679], [-8.027, -6.02, -5.674], [-8.026, -1.994, -5.689], [-4.012, -2.005, -5.689], [-6.02, -2.007, -4.257], [-2.007, -2.007, -4.257], [-6.02, -6.02, -4.257], [-10.033, -6.02, -4.257], [-6.02, 0.0, -2.838], [-2.007, 0.0, -2.838], [-6.02, -4.013, -2.838], [-10.033, -4.013, -2.838], [-4.013, -4.013, -1.419], [-8.027, -4.013, -1.419], [0.0, 0.0, -1.419], [-4.013, 0.0, -1.419], [-4.013, -2.007, 0.0], [-8.027, -2.007, 0.0], [-4.013, -6.02, 0.0], [-8.027, -6.02, 0.0], [-10.033, -6.02, 1.419], [-6.02, -6.02, 1.419], [-6.02, -2.007, 1.419], [-2.007, -2.007, 1.419], [-10.033, -4.013, 2.838], [-6.02, -4.013, 2.838], [-6.02, 0.0, 2.838], [-2.007, 0.0, 2.838], [-8.027, -8.027, 4.257], [-4.013, -8.027, 4.257], [-4.013, -4.013, 4.257], [-8.027, -4.013, 4.257], [-8.027, -6.025, 5.686], [-4.019, -6.025, 5.686], [-4.015, -2.001, 5.682], [-8.033, -2.001, 5.682], [-2.012, -2.018, 7.11], [-6.025, -2.01, 7.102], [-6.024, -6.014, 7.118], [-10.037, -6.026, 7.11], [-6.03, -4.001, 8.53], [-10.042, -4.025, 8.527], [-2.011, -0.009, 8.549], [-6.024, -0.011, 8.551], [-4.024, -4.016, 9.952], [-8.037, -4.017, 9.952], [-4.016, -0.01, 10.014], [-0.009, -0.011, 10.015], [-7.993, -6.009, 11.323], [-4.065, -6.009, 11.323], [-3.945, -2.036, 11.351], [-8.083, -2.036, 11.352], [-10.048, -5.187, 12.589], [-10.035, -8.019, 12.813], [-6.019, -2.866, 12.666], [-6.025, -8.04, 13.005], [-6.04, -5.212, 12.746], [-2.007, -2.864, 12.866], [-8.139, -5.978, 14.073], [-3.953, -5.987, 14.062], [-4.069, -2.038, 14.093], [-7.975, -2.037, 14.091], [-7.658, -4.036, 15.425], [-4.281, -4.04, 15.439], [-8.201, -8.044, 15.355], [-11.85, -8.045, 15.354], [-6.016, -7.043, 16.144], [-1.994, -1.991, 16.513], [-9.991, -4.872, 16.341], [-6.003, -1.998, 16.948], [-10.041, -7.138, 16.977], [-6.001, -4.962, 17.315], [-7.739, -7.965, 18.003], [-8.228, -4.003, 18.066], [-4.332, -7.955, 18.01], [-3.78, -4.007, 18.065], [-3.672, -6.047, 19.381], [-8.263, -6.041, 19.392], [-8.218, -1.975, 19.314], [-3.772, -1.982, 19.318], [-5.998, -1.013, 20.065], [-5.994, -3.983, 20.432], [-5.977, -6.865, 20.424], [-1.978, -3.993, 20.883], [-2.002, -1.112, 21.032], [-10.001, -6.944, 21.21], [-7.707, -1.958, 21.928], [-4.168, -5.966, 22.058], [-4.344, -1.942, 21.944], [-7.813, -5.961, 22.061]]}, "structure_relaxed_in_r2scan": {"lattice_angstrom": [[-8.027, 0.0, 0.0], [-4.013, -8.027, 0.0], [0.027, -0.005, 38.776]], "species": ["Ga", "Ga", "Ga", "Ga", "Ga", "Ga", "Y", "Ga", "Y", "Ge", "Ga", "Ga", "Ga", "Ga", "Ga", "Ge", "Ge", "Ge", "Ge", "Ge", "Ge", "Ge", "Ge", "Ge", "Ge", "Ge", "Ge", "Ge", "Ge", "Ge", "Ge", "Ge", "Ge", "Ge", "Ge", "Ge", "Ge", "Ge", "Ge", "Ge", "Ge", "Ge", "Ge", "Ge", "Ge", "Ge", "Ge", "Ge", "Ge", "Ge", "Ge", "Ge", "Ge", "Ge", "Ge", "Ge", "Ge", "Ge", "Ge", "Ge", "Ge", "Ge", "Ge", "Ge", "Ge", "Ge", "Ge", "Ge", "Ge", "Ge", "Ge", "Ge", "Ge", "Ge", "Ge", "Ge", "Ge", "Ge", "Ga", "Ga", "Ga", "Ga", "Ga", "Y", "Ga", "Y", "Ga", "Ga", "Ga", "Ga", "Ga", "Ga", "Ga", "Ga", "Ga", "Ga", "Ga", "Y", "Ga", "Y", "Ga", "Ga", "Ga", "Ga", "Ga", "Ga", "Ga", "Ga", "Ga", "Ga", "Ga", "Y", "Ga", "Y", "Ga", "Ga", "Ga", "Ga", "Ga", "Ga"], "cartesian_positions_angstrom": [[-3.893, -0.018, -15.482], [-0.096, -0.036, -15.485], [-4.088, -3.922, -15.511], [-7.972, -3.926, -15.491], [-2.013, -3.119, -14.294], [-6.01, -0.809, -14.221], [-10.062, -5.982, -14.377], [-6.028, -3.136, -14.055], [-5.981, -6.002, -14.11], [-2.009, -0.781, -13.977], [-3.951, -3.957, -12.792], [-8.112, -3.963, -12.758], [-7.959, -0.019, -12.712], [-4.098, -0.021, -12.686], [-3.987, -5.984, -11.478], [-8.027, -5.991, -11.419], [-4.025, -2.024, -11.335], [-8.008, -2.004, -11.34], [-5.974, -6.001, -10.029], [-10.061, -5.999, -10.01], [-2.004, -2.0, -9.932], [-6.018, -2.03, -9.91], [-6.026, -7.996, -8.556], [-6.01, 0.022, -8.553], [-1.991, -4.02, -8.535], [-6.023, -4.041, -8.524], [-4.012, -8.007, -7.126], [-4.005, -4.026, -7.112], [-8.025, -8.013, -7.114], [-8.024, -4.022, -7.097], [-4.011, -6.02, -5.679], [-8.028, -6.021, -5.674], [-8.026, -1.997, -5.693], [-4.012, -2.006, -5.694], [-6.02, -2.007, -4.257], [-2.007, -2.007, -4.257], [-6.02, -6.02, -4.257], [-10.033, -6.02, -4.257], [-6.02, 0.0, -2.838], [-2.007, 0.0, -2.838], [-6.02, -4.013, -2.838], [-10.033, -4.013, -2.838], [-4.013, -4.013, -1.419], [-8.027, -4.013, -1.419], [0.0, 0.0, -1.419], [-4.013, 0.0, -1.419], [-4.013, -2.007, 0.0], [-8.027, -2.007, 0.0], [-4.013, -6.02, 0.0], [-8.027, -6.02, 0.0], [-10.033, -6.02, 1.419], [-6.02, -6.02, 1.419], [-6.02, -2.007, 1.419], [-2.007, -2.007, 1.419], [-10.033, -4.013, 2.838], [-6.02, -4.013, 2.838], [-6.02, 0.0, 2.838], [-2.007, 0.0, 2.838], [-8.027, -8.027, 4.257], [-4.013, -8.027, 4.257], [-4.013, -4.013, 4.257], [-8.027, -4.013, 4.257], [-8.024, -6.027, 5.688], [-4.013, -6.028, 5.689], [-4.014, -1.999, 5.68], [-8.03, -1.999, 5.681], [-2.009, -2.014, 7.109], [-6.021, -1.999, 7.103], [-6.02, -6.016, 7.125], [-10.032, -6.024, 7.119], [-6.019, -3.992, 8.522], [-10.035, -4.016, 8.53], [-2.008, -0.012, 8.554], [-6.021, -0.008, 8.562], [-4.021, -4.008, 9.953], [-8.021, -4.007, 9.945], [-4.008, -0.014, 10.027], [-0.008, -0.017, 10.022], [-7.982, -6.003, 11.314], [-4.061, -6.01, 11.313], [-3.906, -2.034, 11.362], [-8.095, -2.037, 11.357], [-10.032, -5.18, 12.535], [-10.032, -8.007, 12.79], [-6.014, -2.852, 12.638], [-6.021, -8.037, 13.068], [-6.022, -5.194, 12.778], [-1.996, -2.868, 12.895], [-8.149, -5.97, 14.044], [-3.896, -5.967, 14.03], [-4.072, -2.053, 14.093], [-7.958, -2.045, 14.101], [-7.689, -4.047, 15.444], [-4.285, -4.053, 15.454], [-8.213, -8.037, 15.336], [-11.849, -8.032, 15.342], [-6.021, -7.056, 16.145], [-2.003, -1.984, 16.464], [-10.008, -4.863, 16.368], [-6.012, -2.01, 16.948], [-10.028, -7.144, 16.984], [-6.003, -4.943, 17.253], [-7.712, -7.961, 17.995], [-8.217, -4.015, 18.075], [-4.357, -7.948, 17.994], [-3.801, -4.018, 18.08], [-3.65, -6.059, 19.378], [-8.293, -6.053, 19.389], [-8.202, -1.975, 19.267], [-3.803, -1.986, 19.283], [-6.004, -1.032, 20.103], [-5.996, -3.975, 20.396], [-5.992, -6.866, 20.397], [-1.976, -4.009, 20.898], [-1.994, -1.13, 20.965], [-10.001, -6.944, 21.215], [-7.718, -1.954, 21.883], [-4.177, -5.977, 22.049], [-4.308, -1.948, 21.896], [-7.803, -5.972, 22.059]]}}], "notes_on_the_results": {"notes": ["the chemical potentials given are in the middle of the range that the two crystals allow; the search could add or remove atoms at those, as if from a reservoir, and the interface energy includes what that gained; had the two crystals been their only source, with pure elements left over, the same cells would give about 0.6 J/m², or less if those elements reacted in turn", "at electron barriers under 0.28 eV the Fermi level is inside r²SCAN's own conduction band, whose electrons may hold the barrier up", "in 2 of its 4 cells the two crystals have mixed, so the interface isn't abrupt: the barrier there is that of the mixed layer found, and not of the contact's own crystal and face, and the interface energy includes the heat of that reaction, as far as this thin cell and short search let it go"]}, "run_times": ["structure search with the learned potential PET-MAD, 5 runs (112 to 180 atoms): 491 to 690 s each on 16 vCPUs (AMD EPYC, Intel Xeon).", "r²SCAN relaxation in our DFT code, 4 runs (112 to 145 atoms): 86 to 318 s each on 16 vCPUs (AMD EPYC).", "r²SCAN single point in our DFT code (128 atoms): 1,506 s on 16 vCPUs (Intel Xeon).", "r²SCAN single point in our DFT code, 2 runs (112 to 120 atoms): 180 to 227 s each on 16 vCPUs (AMD EPYC).", "r²SCAN single point in our DFT code (145 atoms): 333 s on 60 vCPUs (AMD EPYC)."]}